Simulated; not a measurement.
{"fragment": "CH3C(CH2)OH", "formula": "C3H6O", "face": "W(110)", "about": "Part of a network of reactions for the thermal atomic layer deposition of W on itself. The slab was cut from the crystal at rev-vdW-DF2's lattice (a = 3.172 Å), and is 6.7 Å thick, with its lowest 50% of atoms held. In rev-vdW-DF2's tests of this slab with Cl, CO and an adatom, a finer k-mesh than the energies' moved an energy of adsorption by up to 0.04 eV (2.1%), a wider cell (where the site was the same) by 0.010 eV (0.5%), and more held layers by 0.02 eV (0.8%), where the percentages are of those energies' mean size.", "method": "Plane-wave PAW DFT. rev-vdW-DF2 made the structures and vibrations, from starts that learned potentials proposed, and r²SCAN+rVV10, optB88-vdW and RPBE are single points on those structures. optB88-vdW is close kin to rev-vdW-DF2, so their agreement shows little, and RPBE has no dispersion, so it binds large fragments too weakly. A star marks what is adsorbed. Each fragment is alone in its cell on a clean face, where a film that grows is crowded and rough. Energies are electronic, with no zero-point energy unless they say so. The slab is W64, with its lowest 32 atoms held, in a cell of 1.14 nm² by 25 Å, with a dipole correction. Its k-mesh is 3×3 for structures and 3×3 for energies, which are extrapolated from a Gaussian smearing of 0.2 eV. Each energy had a search for lower electronic states. rev-vdW-DF2's also tested for a magnet, and the other methods have spin only where it found one. Free molecules and solids were relaxed in rev-vdW-DF2 too, in cells and meshes of their own, and each method has one cutoff for them and the slab. Atoms count as bonded within 1.22 times the sum of their covalent radii plus 0.1 Å, and hollows of different stacking aren't told apart. Wavenumbers are with the slab held still, so by the reduced mass the stretch of a bond to one of its atoms is too low, by up to about half where that atom is much the lighter.", "search": "The learned potential PET-MAD relaxed 112 starts, which were made by docking it at random sites. It then tried 64 changes to the lowest. Another learned potential relaxed 144 more starts. DFT relaxed 4 of the proposed structures.", "known_errors": ["Against 9 binding energies of H, O and small molecules on Ru, Rh and Ir, derived from measurements, the mean absolute error was 0.33 eV (29% of the mean size) in rev-vdW-DF2, 0.49 (43%) in r²SCAN+rVV10, 0.33 (29%) in optB88-vdW and 0.29 (25%) in RPBE. In rev-vdW-DF2, all of them were too strong. RPBE's error is mostly that of NH₃ and two alkanes, which it binds too weakly or not at all. In rev-vdW-DF2, 7 differences between them of over 0.2 eV (0.61 on average) were 25% off, and 100% had the right sign. So rev-vdW-DF2 missed our pass mark (0.2 eV and 25%, with differences under 50% off and 85% right in sign). Trends between faces are barely tested. No measured case had a halogen, a precursor or a large ligand, or was on Mo or a compound.", "A random 75 early fragments were searched again, about three times as hard and from another seed. In rev-vdW-DF2 that found a state over 0.1 eV lower (3% of a mean formation energy) in 6 of them, by at most 0.8 eV. The larger ones among them had had about 50 to 65 starts on PET-MAD, where later ones have 112."], "adsorption_energy_eV": {"reaction": "CH3C(CH2)OH(g) → CH3C(CH2)OH*", "rev-vdW-DF2": -2.04, "r²SCAN+rVV10": -2.38, "optB88-vdW": -1.93, "RPBE": -0.86, "range": "1.52 eV, 84% of their mean size (0.45 eV without RPBE)", "signs": "agree"}, "formation_energy_eV": {"reaction": "3 CH4(g) + H2O(g) → CH3C(CH2)OH* + 4 H2(g)", "rev-vdW-DF2": 1.31, "r²SCAN+rVV10": 1.35, "optB88-vdW": 1.38, "RPBE": 2.86, "range": "1.55 eV, 90% of their mean size (0.07 eV without RPBE)", "signs": "agree"}, "desorption": {"about": "Whole, by detailed balance with an ideal gas, assuming that every collision sticks with no barrier, on 15 sites a nm². It may react sooner. The adsorbate's atoms vibrate harmonically on a rigid slab, with imaginary modes and those under 50 cm⁻¹ raised to that, which understates the entropy of what is loosely bound.", "°C": [200, 300, 400], "rev-vdW-DF2_zero_point_change_on_adsorbing_eV": -0.05, "free_energy_of_adsorption_at_10_Pa_eV": {"rev-vdW-DF2": [-0.71, -0.42, -0.13], "r²SCAN+rVV10": [-1.05, -0.76, -0.48], "optB88-vdW": [-0.6, -0.31, -0.02], "RPBE": [0.47, 0.76, 1.04]}, "log10_rate_constant_per_s": {"rev-vdW-DF2": [-3.5, 0.3, 2.9], "r²SCAN+rVV10": [-7.1, -2.7, 0.4], "optB88-vdW": [-2.3, 1.3, 3.8], "RPBE": [9.1, 10.7, 11.8], "range": [16.2, 13.4, 11.4], "range_without_RPBE": [4.8, 4.0, 3.4]}}, "in_rev-vdW-DF2": {"bonded": "C to 3 W; H to 1 W; C to 1 W; O to 1 W", "bonds_to_the_slab_Å": {"C1–W(s)": [2.36, 2.37, 2.42], "H2–W(s)": [2.06], "C4–W(s)": [2.18], "O9–W(s)": [2.26]}, "own_bonds_Å": {"C1–H2": 1.16, "C1–C4": 1.52, "C4–C5": 1.51, "C4–O9": 1.49}, "bader_charge_e": -0.8, "bader_charges_e": {"C1": -0.5, "C4": 0.11, "C5": 0.03, "O9": -1.06}, "work_function_eV": {"clean": 5.02, "with_it": 4.35}, "d_band_centre_of_the_bonded_atoms_when_clean_eV": 0.0, "largest_move_of_a_slab_atom_Å": 0.12, "wavenumbers_cm-1": "115 126 184 226 247 312 330 430 474 516 557 620 707 852 945 1006 1050 1071 1110 1245 1305 1350 1420 1428 2321 2784 2902 2978 3014 3514", "poses_and_their_eV_above_it_on_the_structures_mesh": [["C to 3 W; H to 1 W; C to 1 W; O to 1 W", 0.0], ["C to 2 W; H to 1 W; C to 1 W; O to 1 W", 0.26], ["C to 2 W; C to 1 W; O to 2 W", 0.4], ["C to 3 W; H to 1 W; C to 1 W", 0.65]], "structure_Å": "C1 0.00 0.00 1.72; H2 -0.25 -1.10 2.00; H3 -0.73 0.60 2.31; C4 1.44 0.27 2.12; C5 1.68 1.08 3.36; H6 1.36 0.54 4.27; H7 1.13 2.03 3.30; H8 2.75 1.34 3.46; O9 2.08 -1.07 2.26; H10 3.00 -0.91 2.56; W(s) -0.37 -1.58 0.00; W(s) -1.30 1.04 0.03; W(s) 1.47 1.03 0.08; W(s) 2.44 -1.61 0.09"}, "run_times": ["a search for a fragment's poses with the learned potential PET-MAD (74 atoms): 493 s on 16 vCPUs (Intel Xeon).", "relaxations with a learned potential, and not DFT (74 atoms): 15 s on one shared H100.", "rev-vdW-DF2 relaxation of a slab, 5 runs (64 to 74 atoms): 78 to 336 s each on 16 vCPUs (AMD EPYC, Intel Xeon).", "rev-vdW-DF2 single point on a slab, with a search for lower electronic states, 3 runs (64 to 74 atoms): 122 to 344 s each on 16 vCPUs (AMD EPYC, Intel Xeon).", "r²SCAN+rVV10 single point on a slab, with a search for lower electronic states, 2 runs (64 to 74 atoms): 151 to 215 s each on 16 vCPUs (AMD EPYC).", "optB88-vdW single point on a slab, with a search for lower electronic states, 2 runs (64 to 74 atoms): 45 to 68 s each on 16 vCPUs (AMD EPYC).", "RPBE single point on a slab, with a search for lower electronic states, 2 runs (64 to 74 atoms): 29 to 192 s each on 16 vCPUs (AMD EPYC, Intel Xeon).", "rev-vdW-DF2 force constants of an adsorbate by finite differences in the DFT code, 2 runs (74 atoms): 965 to 1,174 s each on 16 vCPUs (AMD EPYC)."]}